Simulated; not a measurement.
{"formula": "SrZn2Sb2", "space_group": "Amm2", "property": "band gap", "method": {"name": "HSE06, without phonons or spin–orbit coupling, but for the values that name the coupling", "program": "dft", "known_error": "In our tests HSE06 closed several narrow gaps, of up to 0.3 eV, and an optical one of 0.75 eV. A zero can also be false where the real crystal has a lower symmetry."}, "caution": "The crystal's structure or ground state is in some doubt; see the notes after the results.", "values": {"band_gap_eV": 0.0, "band_gap_with_spin_orbit_eV": 0.0}, "measured": ["Measured on Sr(ZnSb)2 (P-3m1): band gap 0.27 eV (polycrystal, thermal gap from the Seebeck maximum)."], "structure": {"cell": {"a": 4.409, "b": 4.372, "c": 14.129}, "sites": [["Sr", "2a", 0, 0, 0], ["Zn", "2a", 0, 0, 0.2905], ["Zn", "2b", 0.5, 0, 0.7862], ["Sb", "2a", 0, 0, 0.68], ["Sb", "2b", 0.5, 0, 0.4116]], "relaxed_in": "r²SCAN+rVV10", "starting_structure": "a calculated one from the Alexandria database"}, "ground_state": {"method": "r²SCAN+rVV10", "program": "dft", "energy_above_hull_meV_per_atom": 65, "band_gap_eV": 0.0, "band_gap_with_spin_orbit_eV": 0.0, "magnetic_order": "none"}, "notes_on_the_results": {"notes": ["The bands touch, cross or nearly do, so any gap is under 0.05 eV.", "The band edges aren't followed once the gap has closed, so how far the bands overlap or have crossed is unknown.", "When HSE06 is made self-consistent with spin–orbit coupling, any gap is still under 0.05 eV.", "The remaining notes are on the crystal's structure and ground state.", "The crystal lies 65 meV per atom above another structure of this formula, a measured one (COD 7221361) in space group P-3m1.", "The ground state's bands, in r²SCAN+rVV10, touch or overlap only slightly, and that functional can close a real gap."]}, "run_times": {"this_property": ["HSE06 single point with band energies (5 atoms, 100 k-points, bands at 8 k-points): 19 s on 16 vCPUs (Intel Xeon).", "HSE06+SOC single point with band energies (5 atoms, 100 k-points, bands at 2 k-points): 4.0 min on 16 vCPUs (Intel Xeon).", "Together these used 70 vCPU-minutes."]}}